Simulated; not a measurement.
{"formula": "YAg", "space_group": "Pm-3m", "property": "relaxed structure and ground state", "method": {"name": "r²SCAN", "program": "VASP 6.6.1", "in_general": "The crystal is relaxed with density functional theory in VASP, a plane-wave PAW code, using r²SCAN, a meta-GGA functional, with spin. DFT starts from a learned potential's guess (PET-MAD or PET-OMat) where that lies near the starting structure, and from the starting structure too where the guess goes far. A few collinear magnetic orders are tried wherever a moment survives, and the relaxation keeps the starting symmetry unless such an order lowers it. All this is at 0 K, for perfectly ordered crystals, without zero-point energy, spin–orbit coupling, a Hubbard U or long-range dispersion forces. VASP gives the energies, forces and stresses, and our own optimiser moves the atoms and the cell, with the stress corrected for the finite cutoff."}, "structure": {"cell": {"a": 3.626}, "sites": [["Y", "1a", 0, 0, 0], ["Ag", "1b", 0.5, 0.5, 0.5]], "relaxed_in": "r²SCAN", "starting_structure": "a measured one from the Crystallography Open Database", "before_relaxation": {"space_group": "Pm-3m", "cell": {"a": 3.61}, "sites": [["Y", "1a", 0, 0, 0], ["Ag", "1b", 0.5, 0.5, 0.5]]}}, "values": {"volume_Å3_per_atom": 23.83, "density_g_per_cm3": 6.85, "formation_energy_eV_per_atom": -0.326, "cohesive_energy_eV_per_atom": 3.83, "band_gap_eV": 0.0, "magnetic_order": "none"}, "measured": ["Measured at an unlisted temperature: a = 3.610 Å (IMD special report series 10, 303, 1964; COD 1509564). The relaxed volume is 1.3% larger."], "notes_on_the_results": {"notes": ["Relaxed YAg: space group Pm-3m, 2 atoms in the primitive cell, 23.83 Å³ per atom, 6.85 g/cm³", "Neighbours: Y has 8 Ag at 3.14 Å and 6 Y at 3.63 Å. Ag has 8 Y at 3.14 Å and 6 Ag at 3.63 Å.", "Formation energy: −0.326 eV per atom, from hcp Y (space group P6_3/mmc, ferromagnetic in r²SCAN, unlike the real metal; the moments lower it by about 40 meV per atom) and fcc Ag (space group Fm-3m).", "Cohesive energy: 3.83 eV per atom, from free atoms. The elements' own are Y 4.13, Ag 2.87.", "Magnetism: no moments. No lower state came from starting with parallel or opposed spins.", "Band gap (r²SCAN): none, so it is a metal. The density of states at the Fermi level, averaged over about 0.1 eV, is 0.56 per eV per atom."]}, "run_times": {"this_calculation": ["VASP, r²SCAN single point, 6 runs (light settings): from 10 s (2 atoms, 5×5×5 k-mesh, spin-polarised) to 56 s (4 atoms, 432 k-points, spin-polarised) on 4 vCPUs (AMD EPYC), summing to 3.0 min.", "The learned potential PET-OMat, finite-difference Hessian to precondition DFT's relaxation, 2 runs (2 atoms): 8 s each on 4 vCPUs (AMD EPYC).", "VASP, r²SCAN relaxation, 2 runs (2 atoms, 3 steps): 43 s (11×11×11 k-mesh) and 61 s (2,916 k-points) on 4 vCPUs (AMD EPYC).", "VASP, r²SCAN single point with band energies (2 atoms, 11×11×11 k-mesh, bands at 91 k-points): 22 s on 4 vCPUs (AMD EPYC).", "Together these used 22 vCPU-minutes."]}}